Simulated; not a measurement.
{"formula": "La4Bi2O9", "space_group": "P1", "property": "spontaneous polarisation and its reversal", "method": {"name": "r²SCAN, by the Berry phase along a path from a relaxed non-polar structure, at 0 K", "program": "The DFT code, with our own scripts for that structure, the path, the branch and the barrier", "known_error": "The error of these figures isn't known, since our tests against measurement counted no such run."}, "notes": ["Of two far references that were found, DFT was given only the one that a learned potential, PET-OMat, chose after relaxing each itself. No value here is the potential's.", "References were sought only in the crystal's primitive cell. An antipolar order that needs a larger cell wasn't tried, and could lie far lower, even below the crystal.", "The search can miss a real ferroelectric, as in our tests it did NaNO₂, which reverses by turning its groups.", "Where a cation has a lone pair, as Pb, Bi and Sn can, r²SCAN can greatly overstate the polar distortion, as it did in PbTiO₃ and Sn₂P₂S₆.", "The values leave out spin–orbit coupling.", "The remaining notes are on the crystal's structure and ground state.", "With spin–orbit coupling a gap in r²SCAN is usually too narrow, so it needn't be nearer the real one than the gap without."], "caution": "Some of these results are doubtful; see the notes after them.", "structure": {"cell": {"a": 5.815, "b": 5.842, "c": 9.325, "alpha": 108.78, "beta": 93.94, "gamma": 92.45}, "sites": [["La", "1a", 0, 0, 0], ["La", "1a", 0.0092, 0.3597, 0.723], ["La", "1a", 0.0465, 0.6783, 0.3611], ["La", "1a", 0.5638, 0.4941, 0.0176], ["Bi", "1a", 0.4609, 0.8434, 0.7441], ["Bi", "1a", 0.6219, 0.0811, 0.3179], ["O", "1a", 0.1668, 0.598, 0.5796], ["O", "1a", 0.2702, 0.1703, 0.8591], ["O", "1a", 0.2928, 0.7077, 0.9003], ["O", "1a", 0.3832, 0.7468, 0.2599], ["O", "1a", 0.7608, 0.6578, 0.844], ["O", "1a", 0.7666, 0.1747, 0.8648], ["O", "1a", 0.8241, 0.8332, 0.1748], ["O", "1a", 0.837, 0.3302, 0.2028], ["O", "1a", 0.8519, 0.0498, 0.4926]], "relaxed_in": "r²SCAN", "starting_structure": "a calculated one from the Materials Project"}, "values": {"spontaneous_polarisation_μC_per_cm2": null, "switching_barrier_upper_bound_meV_per_atom": null, "polar_well_depth_upper_bound_meV_per_atom": null, "ideal_switching_field_upper_bound_MV_per_cm": null}, "ground_state": {"method": "r²SCAN", "program": "dft", "energy_above_hull_meV_per_atom": 96, "magnetic_order": "none"}, "notes_on_the_results": {"notes": ["Those differ slightly, which adds to the error of any difference between the runs, and can by itself fail a check.", "This run failed a check, so its figures are only in these notes, as calculated, and aren't given as values. The route that was found is so long and so high that it says little of the crystal's own polarisation.", "The polarisation came out as 73.7 μC/cm², along [0.3 −0.8 1]. The polarisation is the change from the reference, a non-polar structure halfway to the reversed crystal, on the one branch that the Berry phase follows over 10 points of a path from there to the crystal, which are interpolated and not relaxed. It is the charge that this route carries, and one that moves other atoms, or turns whole molecules, can give another size or the opposite sign.", "Relaxed with its symmetry held, the reference has space group P4/mmm, and came out 43.7 meV per atom below the crystal.", "With its own axes and origin, it has a = 5.819 Å and c = 9.564 Å, with La at 2e (0, 0.5, 0.5), La at 2g (0, 0, 0.2289), Bi at 2h (0.5, 0.5, 0.2487), O at 1a (0, 0, 0) and O at 8r (0.2591, 0.2591, 0.3448).", "From the reference to the crystal, the crystal's sites move along the polarisation by La1 +0.41, La2 −0.14, La3 +1.56, La4 +0.62, Bi1 −0.02, Bi2 +1.71, O1 −1.88, O2 +0.21, O3 −0.94, O4 +0.03, O5 +0.21, O6 +0.25, O7 +0.94, O8 +1.13 and O9 +0.06 Å, measured from the mean of the O atoms. The largest shift in any direction is 2.13 Å, of O.", "Barrier to reversal: at most 518 meV per atom, which is the rise out of the reference, since that lies lower. The crystal needs only 475 meV per atom, or less, to fall into it, over a hump at 38% of the way. The points between the two are interpolated and not relaxed, and another route could be easier.", "Ideal switching field: at most 191 MV/cm, from the path's steepest slope of the energy against the polarisation, with the whole crystal turning over at once. Real crystals switch at far lower fields, by moving the walls between domains, if they don't break down first.", "The path has a gap at every point that was calculated, and the reference's is 2.89 eV.", "The search found only far references, which take a large shear, or a shift of over 1.2 Å for some atom or 0.56 Å as a root mean square. A real crystal may well not switch by so long a route.", "A path with a barrier of over 300 meV per atom doesn't show that a field could reverse the crystal.", "The reference lies below the crystal, so the crystal is at best metastable.", "The remaining notes are on the crystal's structure and ground state.", "The crystal's relaxation moved far from the starting structure.", "Without spin–orbit coupling, a wide gap in r²SCAN of an oxide of Bi is typically within about 10% of the measured edge of absorption."]}, "run_times": {"this_property": ["The learned potential PET-OMat, screening of polarisation-switching paths (15 atoms, 2 paths): 21 s on 4 vCPUs (AMD EPYC).", "r²SCAN relaxation, 3 runs (15 atoms): from 13 s (32 k-points, 5 steps) to 23 s (36 k-points, 15 steps) on 16 vCPUs (AMD EPYC), summing to 50 s.", "r²SCAN single point with band energies, 2 runs (15 atoms, 32 k-points): 9 s (bands at 37 k-points) and 18 s (bands at 124 k-points) on 16 vCPUs (AMD EPYC).", "r²SCAN single point with Berry-phase polarisation (15 atoms, 75 k-points): 33 s on 16 vCPUs (AMD EPYC).", "r²SCAN single point with Berry-phase polarisation, 9 runs (15 atoms, 75 k-points): 11 to 19 s each on 16 vCPUs (AMD EPYC), summing to 2.0 min.", "Together these used 62 vCPU-minutes."]}}